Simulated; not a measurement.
{"formula": "CuGaOS", "space_group": "P2_1/c", "property": "point defect", "of": {"defect": "N on S's site"}, "method": {"name": "r²SCAN supercell at one k-point, searched from several starting structures in PBEsol, relaxed in VASP, given its energies by single points in our DFT code, corrected for its size, and set against HSE06's band edges", "program": "VASP 6.6.1 for the supercells' structures, with our DFT code for their energies, our DFT code for the band edges and the permittivity, and pydefect 0.10.1 for the correction", "known_error": "Twenty-four acceptors' levels were 0.26 eV from measured ones on average, and mostly too deep; formation energies were 0.5 eV off for Schottky and Frenkel pairs, nearly all in halides, and a like calculation of neutral oxygen vacancies was 0.8 eV off. All those tests but the oxygen vacancies' had VASP's energies for the supercells, and not our DFT code's. The cells weren't relaxed again in our DFT code, which would usually change the energies only slightly."}, "notes": ["Only the nearest neighbours are listed, so longer bonds may be left out.", "The remaining notes are on the crystal's structure and ground state.", "r²SCAN puts Cu's and Ag's filled d levels too high, so such a compound's gap is typically 0.6 to 1.1 eV too narrow, and can close."], "caution": "Some of these results are doubtful; see the notes after them.", "structure": {"cell": {"a": 8.685, "b": 5.255, "c": 5.884, "beta": 86.36}, "sites": [["Cu", "4e", 0.0231, 0.2452, 0.4938], ["Ga", "4e", 0.3911, 0.0846, 0.6725], ["O", "4e", 0.468, 0.1907, 0.3785], ["S", "4e", 0.1461, 0.5139, 0.2384]], "relaxed_in": "r²SCAN", "starting_structure": "a calculated one from the Open Quantum Materials Database"}, "values": {"host_band_gap_eV": 1.34, "stable_charges": null, "transition_levels": [{"charges": "0/-1", "above_valence_band_eV": null, "below_conduction_band_eV": null}], "formation_energy_with_fermi_level_at_valence_band_top_eV": {"+1": null, "0": 2.96, "-1": 3.09}, "formation_energy_with_fermi_level_in_mid_gap_eV": 2.43, "growth_for_these_energies": {"favours_the_defect": "most", "chemical_potentials_from_elements_at_0_K_eV": {"N": -1.03, "S": -0.67}, "in_equilibrium_with": ["the phases into which the crystal would decompose, in its place", "elemental Cu", "N₂ gas at 1000 K and 1 bar", "solid Cu₃S₂ (structure by analogy)"]}}, "ground_state": {"method": "r²SCAN", "program": "our DFT code", "energy_above_hull_meV_per_atom": 90, "magnetic_order": "none"}, "notes_on_the_results": {"notes": ["Charges from +1 to −1 were calculated, in a supercell of 64 atoms whose images lie 10.5 Å apart. There, at one mean-value k-point, away from Γ, VASP relaxed eleven defect structures with PBEsol, and then, with r²SCAN, the best at each charge that the defect held. A relaxation stops, often at its first step in the second functional, once it is predicted to gain under 4 meV more in the first or 8 meV in the second, and that gain is counted. One that runs out of steps may have up to 50 meV left. The size correction (after Kumagai and Oba) uses a static permittivity of 8.4 to 11.0 by axis, from our DFT code's perturbation theory with r²SCAN. That functional gives this crystal a direct gap of only 0.44 eV, so the permittivity is a rough one, from a coarse k-mesh that avoids the points of high symmetry.", "Aligned by the mean electrostatic potential, HSE06's valence-band top lies 0.66 eV below r²SCAN's, and its conduction-band bottom 0.23 eV above r²SCAN's, whose gap is 0.45 eV with the supercell's settings. Unless it is said below, a deep level stays put while those edges move, so its depth changes by that edge's shift.", "The formation energies and levels are from single points in our DFT code with r²SCAN, at the same k-point, on the structures that VASP relaxed: the perfect cell's and the defect's at charges of +1, 0 and −1. The elements' energies are our DFT code's too, as the chemical potentials are. The structures, the spins, the orbitals that decide which states count and the band masses are VASP's. So are r²SCAN's own gap and band edges above.", "It isn't known whether the defect can turn positive.", "At a charge of −1, it has 1 Ga at 1.86 Å and 4 Cu at 1.91 to 2.04 Å, where S had 1 Ga at 2.20 Å and 4 Cu at 2.28 to 2.44 Å, and lies 0.4 Å off the site, and one Cu atom has moved 1.3 Å off its site.", "At a charge of +1 it or the atoms near it can rearrange, but the best such structure that was found didn't come out stable: it has 1 Ga at 1.88 Å and 4 Cu at 1.96 to 2.05 Å, where S had 1 Ga at 2.20 Å and 4 Cu at 2.28 to 2.44 Å.", "These energies put the crystal 90 meV per atom above its competing phases of other formulas, so it is taken as level with them, which narrows the chemical potentials' range or fixes them.", "N₂ and O₂ are taken as no richer than at 1000 K and 1 bar, and all else is at 0 K. No growth is in equilibrium with so unstable a crystal. Its own atoms' chemical potentials are on average 0.09 eV higher than those that are used, and one element's may be many times that, which would shift the formation energies, but not the levels.", "With two or more holes, this defect may have a lower structure than the search found, since the atoms around it can then bond or move in more ways than were tried. So the values that this is likeliest to change aren't given, and the others are for the structures that were found."]}, "run_times": {"this_property": ["Our DFT code, r²SCAN single point (16 atoms, 36 k-points): 6 s on 4 vCPUs (AMD EPYC 9R45).", "Our DFT code, HSE06 single point (16 atoms, 75 k-points): 1.7 min on 16 vCPUs (Intel Xeon).", "Our DFT code, r²SCAN single point with band energies (16 atoms, 80 k-points, bands at 4 k-points): 20 s on 4 vCPUs (Intel Xeon).", "Our DFT code, r²SCAN DFPT permittivity and Born charges with their ground state (16 atoms, 32 k-points): 90 s on 16 vCPUs (AMD EPYC).", "Our DFT code, r²SCAN DFPT Γ-point phonons with their ground state (16 atoms, 32 k-points): 19 min on 16 vCPUs (Intel Xeon).", "pydefect, finite-size charge corrections, 9 runs: 3 to 4 s each on 4 vCPUs (AMD EPYC), summing to 30 s.", "Our DFT code, r²SCAN single point, 4 runs (64 atoms, 1 k-point): from 54 s (charged cell) to 99 s (spin-polarised) on 4 vCPUs (Intel Xeon), summing to 5.0 min.", "Its runs, timed or not, include those on the perfect crystal, and any on an element, but not those behind its hull of competing phases."]}}